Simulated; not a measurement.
{"formula": "BiMg2FeO6", "space_group": "R3", "property": "Bader charges", "method": {"name": "r²SCAN+U (U = 2.5 eV on Fe), with Bader's analysis of the density", "program": "our DFT code", "known_error": "In our tests on over 100 crystals, our DFT code's and VASP's mean charges of an element differed by 0.01 e in the median, and by about 0.3 e at most, in perchlorates, where our DFT code's match a calculation with all the electrons."}, "notes": ["A Bader charge is not an oxidation state: in a salt it's usually smaller, and in an alloy it also counts how the atoms share the space.", "Our own script averages the atoms' charges, and gives any maximum of the density on a bond between two like atoms of a non-metal or metalloid to those atoms.", "The values leave out spin–orbit coupling.", "The remaining notes are on the crystal's structure and ground state.", "In our tests on oxides, the gap in r²SCAN with a U missed measured ones by 0.5 eV on average, and was about as often too wide as too narrow.", "r²SCAN+U can choose the wrong magnetic order, or give one to a crystal that really has none."], "values": {"mean_charges_e": {"Bi": 2.55, "Mg": 1.76, "Fe": 1.95, "O": -1.33}, "mean_basin_volumes_Å3": {"Bi": 12.8, "Mg": 4.7, "Fe": 8.0, "O": 13.5}}, "structure": {"cell": {"a": 5.235, "c": 14.054}, "sites": [["Bi", "3a", 0, 0, 0], ["Mg", "3a", 0, 0, 0.2082], ["Mg", "3a", 0, 0, 0.7088], ["Fe", "3a", 0, 0, 0.4973], ["O", "9b", 0.0091, 0.6986, 0.1042], ["O", "9b", 0.0391, 0.3707, 0.2687]], "relaxed_in": "r²SCAN+U (U = 2.5 eV on Fe)", "starting_structure": "a calculated one from the Alexandria database"}, "ground_state": {"method": "r²SCAN+U", "program": "our DFT code", "energy_above_hull_meV_per_atom": 21, "magnetic_order": "antiferromagnetic"}, "run_times": {"this_property": ["Our DFT code, r²SCAN+U single point with Bader charges (20 atoms, 216 k-points, spin-polarised): 81 s on 16 vCPUs (AMD EPYC)."]}}